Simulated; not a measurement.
{"formula": "LaCuS2", "space_group": "P2_1/c", "property": "self-trapping of a carrier as a small polaron", "of": {"carrier": "hole"}, "method": {"name": "r²SCAN supercell at one k-point, searched from several distortions in PBEsol, with the carrier's self-interaction avoided by taking its energy from an orbital of the distorted, neutral cell and its forces from a run with a twentieth of it", "program": "VASP 6.6.1, with our DFT code for the permittivities", "known_error": "In 34 cases in oxides and halides, of which only three were free holes, it agreed with measurement on whether a carrier traps itself."}, "notes": ["A starting distortion around a single atom was calculated for Cu and S, and for no other element.", "The remaining notes are on the crystal's structure and ground state.", "A real form can lie above another if it is made at high pressure or temperature. DFT can also misrank two forms, as r²SCAN puts rutile above anatase, and hcp Co above bcc.", "r²SCAN puts Cu's and Ag's filled d levels too high, so such a compound's gap is typically 0.6 to 1.1 eV too narrow, and can close."], "caution": "The crystal's structure or ground state is in some doubt; see the notes after the results.", "values": {"trapping_energy_eV": 0.0}, "structure": {"cell": {"a": 6.618, "b": 7.311, "c": 6.929, "beta": 98.05}, "sites": [["La", "4e", 0.1898, 0.0534, 0.301], ["Cu", "4e", 0.4258, 0.6608, 0.4496], ["S", "4e", 0.092, 0.7261, 0.4984], ["S", "4e", 0.4156, 0.1173, 0.725]], "relaxed_in": "r²SCAN", "starting_structure": "a measured one from the Crystallography Open Database"}, "ground_state": {"method": "r²SCAN", "program": "our DFT code", "energy_above_hull_meV_per_atom": 12, "magnetic_order": "none"}, "notes_on_the_results": {"notes": ["The supercell has 48 atoms, and its images lie 9.9 Å apart. In that cell, at one mean-value k-point, away from Γ, VASP relaxed six starting distortions with PBEsol, in which none bound the hole, and then the likeliest of them with r²SCAN. In r²SCAN, at that k-point, the undistorted cell's highest filled orbital is 61% on Cu, 34% on S and 6% on La, counting only what lies within spheres about the atoms.", "No self-trapped hole was found. From the likeliest starting structure it spread too far to count as localised in both functionals, even when the forces that it exerts on the atoms were artificially increased. So the trapping energy is given as 0. A large polaron, wider than the cell, isn't ruled out.", "The remaining notes are on the crystal's structure and ground state.", "The crystal lies 12 meV per atom above another structure of this formula, one from our own calculations in space group Pnma."]}, "run_times": {"this_property": ["Our DFT code, r²SCAN single point (16 atoms, 36 k-points): 17 s on 4 vCPUs (AMD EPYC).", "Our DFT code, r²SCAN DFPT Γ-point phonons, permittivity and Born charges with their ground state (16 atoms, 48 k-points, 5×5×5 k-mesh for the density and further k-points of its own for the field's response): 2.1 min on 16 vCPUs (AMD EPYC).", "pydefect, finite-size charge corrections, 3 runs: 2 to 3 s each on 4 vCPUs (AMD EPYC), summing to 8 s."]}}